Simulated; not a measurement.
{"material": "amorphous Ta₀.₉Ca₀.₁O₂.₃₅ on GaN", "family": "amorphous insulators on GaN and silicon carbide", "design": {"channel": "GaN", "host": "Ta", "guest": "Ca", "share": 0.1, "nitrogen": 0}, "what": "one periodic stack of amorphous Ta₀.₉Ca₀.₁O₂.₃₅ and GaN(0001), with two interfaces", "formula": "Ca3Ga120Ta28H18N120O82", "method": "Quenched from the melt with the learned potential PET-MAD, and partly relaxed in r²SCAN with the channel's inner planes held. The barriers use this stack's line-up, HSE06 edges for the channel, and dielectric-dependent PBE0 edges for the vibrating glass. The channel is two mirrored halves, whose backs are capped with hydrogen and face each other across a gap.", "check_against_measurements": {"summary": "Barriers for holes were compared with 18 photoemission values from three groups, mostly of simple oxides on GaN. A change of insulator within one group's values was 0.63 eV off, against 1.03 eV for predicting no change, but among the metal oxides alone it was hardly better than predicting no change. Barriers for electrons failed the same check (1.6 eV off, no better than no change), and oxynitrides, the interface's own dipole and the other properties are unchecked.", "properties": {"barrier for holes": {"bar": "missed, with an error in a change of 0.63 eV, where 0.5 was allowed and predicting no change gives 1.03", "least_change_taken_as_resolved": "0.65 eV"}}, "failed": {"barrier for electrons": "an error in a change of 1.63 eV, against a bar of 0.50 and 1.60 for predicting no change"}}, "known_limit": "Against 12 measured cases on GaN and SiC, ten of this method's conduction edges were within about 0.8 eV, as often high as low. MgO's was about 3 eV too low, and that of an oxide of Al and Ti 1.5 eV too high. So a change in the barrier for electrons between insulators was no better than predicting none.", "caveats": ["By our own rule, a cell is partly crystallised if its cations' strongest Bragg peak is over half a perfect crystal's. Glassy ones have 0.15 to 0.4 of it, and some lie between.", "The hybrid's gaps of these glasses can miss those of real films by about 2 eV either way. Silica's is 9.9 eV against a measured 8.9 (Afanas'ev and Stesmans, 2000), and MgO's barriers on GaN are 2.3 eV for holes and 0.1 for electrons, against a measured 1.2 and 2.8 (Supardan and colleagues, 2019)."], "against_photoemission": "This very pair wasn't compared. In the check's Ta₂O₅ on GaN, the insulator's conduction edge over the channel's valence edge is 0.78 eV above one group's measured value, and the barrier for holes is 0.44 eV above one group's measured value. This design may miss by another amount.", "quench_ps": 13.8, "partly_crystallised": false, "strongest_bragg_peak_of_the_cations": 0.235, "barriers_ev": {"electrons": 1.704, "holes": 0.869}, "r2scan_gap_at_one_k_point_ev": 1.754, "largest_force_left_ev_angstrom": 0.126, "structure_from_learned_potential": {"lattice_angstrom": [[9.567, 5.524, 0.0], [-9.567, 5.524, 0.0], [0.0, 0.0, 47.738]], "sites_fractional": [["Ga", 0.004, 0.5005, 0.5805], ["Ga", 0.1664, 0.8314, 0.5873], ["Ga", 0.0056, 0.0013, 0.5867], ["Ga", 0.1735, 0.3363, 0.5897], ["Ga", 0.3393, 0.6664, 0.5875], ["Ga", 0.3386, 0.164, 0.5893], ["Ga", 0.5044, 0.5, 0.5869], ["Ga", 0.6691, 0.8395, 0.5879], ["Ga", 0.503, 0.0014, 0.5866], ["Ga", 0.6758, 0.3347, 0.5882], ["Ga", 0.8363, 0.6696, 0.5895], ["Ga", 0.8398, 0.1709, 0.5892], ["N", 0.1722, 0.6668, 0.5742], ["N", 0.3336, 0.9971, 0.5743], ["N", 0.1742, 0.168, 0.5748], ["N", 0.34, 0.5023, 0.5742], ["N", 0.5012, 0.8348, 0.5732], ["N", 0.5058, 0.3306, 0.5749], ["N", 0.6717, 0.672, 0.5751], ["N", 0.839, 0.0053, 0.5751], ["N", 0.6722, 0.1683, 0.5747], ["N", 0.8375, 0.5046, 0.5741], ["N", 0.9998, 0.8311, 0.5736], ["N", 0.0044, 0.334, 0.5737], ["Ga", 0.1693, 0.6686, 0.5326], ["Ga", 0.3333, 0.0002, 0.5335], ["Ga", 0.1683, 0.1671, 0.534], ["Ga", 0.3339, 0.5, 0.5336], ["Ga", 0.5002, 0.8335, 0.5331], ["Ga", 0.5, 0.3321, 0.5338], ["Ga", 0.6676, 0.6679, 0.5339], ["Ga", 0.834, 0.0007, 0.5338], ["Ga", 0.6677, 0.167, 0.5336], ["Ga", 0.8321, 0.501, 0.5327], ["Ga", 0.9993, 0.8327, 0.5333], ["Ga", 0.0007, 0.3312, 0.5328], ["N", 0.0, 0.5, 0.5199], ["N", 0.1667, 0.8333, 0.5199], ["N", 0.0, 0.0, 0.5199], ["N", 0.1667, 0.3333, 0.5199], ["N", 0.3333, 0.6667, 0.5199], ["N", 0.3333, 0.1667, 0.5199], ["N", 0.5, 0.5, 0.5199], ["N", 0.6667, 0.8333, 0.5199], ["N", 0.5, 0.0, 0.5199], ["N", 0.6667, 0.3333, 0.5199], ["N", 0.8333, 0.6667, 0.5199], ["N", 0.8333, 0.1667, 0.5199], ["Ga", 0.0, 0.5, 0.4789], ["Ga", 0.1667, 0.8333, 0.4789], ["Ga", 0.0, 0.0, 0.4789], ["Ga", 0.1667, 0.3333, 0.4789], ["Ga", 0.3333, 0.6667, 0.4789], ["Ga", 0.3333, 0.1667, 0.4789], ["Ga", 0.5, 0.5, 0.4789], ["Ga", 0.6667, 0.8333, 0.4789], ["Ga", 0.5, 0.0, 0.4789], ["Ga", 0.6667, 0.3333, 0.4789], ["Ga", 0.8333, 0.6667, 0.4789], ["Ga", 0.8333, 0.1667, 0.4789], ["N", 0.1667, 0.6667, 0.4655], ["N", 0.3333, 1.0, 0.4655], ["N", 0.1667, 0.1667, 0.4655], ["N", 0.3333, 0.5, 0.4655], ["N", 0.5, 0.8333, 0.4655], ["N", 0.5, 0.3333, 0.4655], ["N", 0.6667, 0.6667, 0.4655], ["N", 0.8333, 1.0, 0.4655], ["N", 0.6667, 0.1667, 0.4655], ["N", 0.8333, 0.5, 0.4655], ["N", 0.0, 0.8333, 0.4655], ["N", 1.0, 0.3333, 0.4655], ["Ga", 0.1667, 0.6667, 0.4245], ["Ga", 0.3333, 1.0, 0.4245], ["Ga", 0.1667, 0.1667, 0.4245], ["Ga", 0.3333, 0.5, 0.4245], ["Ga", 0.5, 0.8333, 0.4245], ["Ga", 0.5, 0.3333, 0.4245], ["Ga", 0.6667, 0.6667, 0.4245], ["Ga", 0.8333, 1.0, 0.4245], ["Ga", 0.6667, 0.1667, 0.4245], ["Ga", 0.8333, 0.5, 0.4245], ["Ga", 0.0, 0.8333, 0.4245], ["Ga", 1.0, 0.3333, 0.4245], ["N", 0.0, 0.5, 0.4111], ["N", 0.1667, 0.8333, 0.4111], ["N", 0.0, 0.0, 0.4111], ["N", 0.1667, 0.3333, 0.4111], ["N", 0.3333, 0.6667, 0.4111], ["N", 0.3333, 0.1667, 0.4111], ["N", 0.5, 0.5, 0.4111], ["N", 0.6667, 0.8333, 0.4111], ["N", 0.5, 0.0, 0.4111], ["N", 0.6667, 0.3333, 0.4111], ["N", 0.8333, 0.6667, 0.4111], ["N", 0.8333, 0.1667, 0.4111], ["Ga", 0.0, 0.5, 0.3701], ["Ga", 0.1667, 0.8333, 0.3701], ["Ga", 0.0, 0.0, 0.3701], ["Ga", 0.1667, 0.3333, 0.3701], ["Ga", 0.3333, 0.6667, 0.3701], ["Ga", 0.3333, 0.1667, 0.3701], ["Ga", 0.5, 0.5, 0.3701], ["Ga", 0.6667, 0.8333, 0.3701], ["Ga", 0.5, 0.0, 0.3701], ["Ga", 0.6667, 0.3333, 0.3701], ["Ga", 0.8333, 0.6667, 0.3701], ["Ga", 0.8333, 0.1667, 0.3701], ["N", 0.1667, 0.6667, 0.3567], ["N", 0.3333, 1.0, 0.3567], ["N", 0.1667, 0.1667, 0.3567], ["N", 0.3333, 0.5, 0.3567], ["N", 0.5, 0.8333, 0.3567], ["N", 0.5, 0.3333, 0.3567], ["N", 0.6667, 0.6667, 0.3567], ["N", 0.8333, 1.0, 0.3567], ["N", 0.6667, 0.1667, 0.3567], ["N", 0.8333, 0.5, 0.3567], ["N", 0.0, 0.8333, 0.3567], ["N", 1.0, 0.3333, 0.3567], ["H", 0.3333, 1.0, 0.3353], ["H", 0.1667, 0.1667, 0.3353], ["H", 0.3333, 0.5, 0.3353], ["H", 0.5, 0.8333, 0.3353], ["H", 0.6667, 0.6667, 0.3353], ["H", 0.6667, 0.1667, 0.3353], ["H", 0.8333, 0.5, 0.3353], ["H", 0.0, 0.8333, 0.3353], ["H", 1.0, 0.3333, 0.3353], ["Ga", 0.9981, 0.5045, 0.9994], ["Ga", 0.1688, 0.8343, 0.9998], ["Ga", 0.9994, 0.0025, 0.9993], ["Ga", 0.1652, 0.3306, 0.0016], ["Ga", 0.3308, 0.6665, 0.0009], ["Ga", 0.3297, 0.1648, 0.9996], ["Ga", 0.4974, 0.5021, 0.0019], ["Ga", 0.6636, 0.8365, 0.0033], ["Ga", 0.5003, 0.0043, 0.0001], ["Ga", 0.6652, 0.3342, 0.9999], ["Ga", 0.8282, 0.6675, 0.9985], ["Ga", 0.8313, 0.1689, 0.9994], ["N", 0.1647, 0.6674, 0.0141], ["N", 0.3327, 0.001, 0.0137], ["N", 0.1651, 0.1649, 0.0144], ["N", 0.3301, 0.4998, 0.0145], ["N", 0.495, 0.8357, 0.0139], ["N", 0.4969, 0.3333, 0.0127], ["N", 0.6652, 0.6683, 0.0145], ["N", 0.8337, 0.0036, 0.0133], ["N", 0.6661, 0.1683, 0.0141], ["N", 0.8309, 0.5031, 0.0127], ["N", 0.9985, 0.833, 0.0115], ["N", 0.999, 0.3365, 0.0123], ["Ga", 0.1664, 0.6668, 0.0544], ["Ga", 0.3334, 0.0001, 0.0543], ["Ga", 0.1668, 0.1661, 0.0547], ["Ga", 0.333, 0.5001, 0.0549], ["Ga", 0.4986, 0.8338, 0.0547], ["Ga", 0.4995, 0.3327, 0.054], ["Ga", 0.6671, 0.6665, 0.0549], ["Ga", 0.8344, 0.0015, 0.0544], ["Ga", 0.6666, 0.1667, 0.0544], ["Ga", 0.8331, 0.5006, 0.0538], ["Ga", 0.9999, 0.8332, 0.0534], ["Ga", 0.9997, 0.334, 0.0539], ["N", 0.0, 0.5, 0.0678], ["N", 0.1667, 0.8333, 0.0678], ["N", 0.0, 0.0, 0.0678], ["N", 0.1667, 0.3333, 0.0678], ["N", 0.3333, 0.6667, 0.0678], ["N", 0.3333, 0.1667, 0.0678], ["N", 0.5, 0.5, 0.0678], ["N", 0.6667, 0.8333, 0.0678], ["N", 0.5, 0.0, 0.0678], ["N", 0.6667, 0.3333, 0.0678], ["N", 0.8333, 0.6667, 0.0678], ["N", 0.8333, 0.1667, 0.0678], ["Ga", 0.0, 0.5, 0.1088], ["Ga", 0.1667, 0.8333, 0.1088], ["Ga", 0.0, 0.0, 0.1088], ["Ga", 0.1667, 0.3333, 0.1088], ["Ga", 0.3333, 0.6667, 0.1088], ["Ga", 0.3333, 0.1667, 0.1088], ["Ga", 0.5, 0.5, 0.1088], ["Ga", 0.6667, 0.8333, 0.1088], ["Ga", 0.5, 0.0, 0.1088], ["Ga", 0.6667, 0.3333, 0.1088], ["Ga", 0.8333, 0.6667, 0.1088], ["Ga", 0.8333, 0.1667, 0.1088], ["N", 0.1667, 0.6667, 0.1222], ["N", 0.3333, 1.0, 0.1222], ["N", 0.1667, 0.1667, 0.1222], ["N", 0.3333, 0.5, 0.1222], ["N", 0.5, 0.8333, 0.1222], ["N", 0.5, 0.3333, 0.1222], ["N", 0.6667, 0.6667, 0.1222], ["N", 0.8333, 1.0, 0.1222], ["N", 0.6667, 0.1667, 0.1222], ["N", 0.8333, 0.5, 0.1222], ["N", 0.0, 0.8333, 0.1222], ["N", 1.0, 0.3333, 0.1222], ["Ga", 0.1667, 0.6667, 0.1632], ["Ga", 0.3333, 1.0, 0.1632], ["Ga", 0.1667, 0.1667, 0.1632], ["Ga", 0.3333, 0.5, 0.1632], ["Ga", 0.5, 0.8333, 0.1632], ["Ga", 0.5, 0.3333, 0.1632], ["Ga", 0.6667, 0.6667, 0.1632], ["Ga", 0.8333, 1.0, 0.1632], ["Ga", 0.6667, 0.1667, 0.1632], ["Ga", 0.8333, 0.5, 0.1632], ["Ga", 0.0, 0.8333, 0.1632], ["Ga", 1.0, 0.3333, 0.1632], ["N", 0.0, 0.5, 0.1766], ["N", 0.1667, 0.8333, 0.1766], ["N", 0.0, 0.0, 0.1766], ["N", 0.1667, 0.3333, 0.1766], ["N", 0.3333, 0.6667, 0.1766], ["N", 0.3333, 0.1667, 0.1766], ["N", 0.5, 0.5, 0.1766], ["N", 0.6667, 0.8333, 0.1766], ["N", 0.5, 0.0, 0.1766], ["N", 0.6667, 0.3333, 0.1766], ["N", 0.8333, 0.6667, 0.1766], ["N", 0.8333, 0.1667, 0.1766], ["Ga", 0.0, 0.5, 0.2176], ["Ga", 0.1667, 0.8333, 0.2176], ["Ga", 0.0, 0.0, 0.2176], ["Ga", 0.1667, 0.3333, 0.2176], ["Ga", 0.3333, 0.6667, 0.2176], ["Ga", 0.3333, 0.1667, 0.2176], ["Ga", 0.5, 0.5, 0.2176], ["Ga", 0.6667, 0.8333, 0.2176], ["Ga", 0.5, 0.0, 0.2176], ["Ga", 0.6667, 0.3333, 0.2176], ["Ga", 0.8333, 0.6667, 0.2176], ["Ga", 0.8333, 0.1667, 0.2176], ["N", 0.1667, 0.6667, 0.231], ["N", 0.3333, 1.0, 0.231], ["N", 0.1667, 0.1667, 0.231], ["N", 0.3333, 0.5, 0.231], ["N", 0.5, 0.8333, 0.231], ["N", 0.5, 0.3333, 0.231], ["N", 0.6667, 0.6667, 0.231], ["N", 0.8333, 1.0, 0.231], ["N", 0.6667, 0.1667, 0.231], ["N", 0.8333, 0.5, 0.231], ["N", 0.0, 0.8333, 0.231], ["N", 1.0, 0.3333, 0.231], ["H", 0.3333, 1.0, 0.2524], ["H", 0.1667, 0.1667, 0.2524], ["H", 0.3333, 0.5, 0.2524], ["H", 0.5, 0.8333, 0.2524], ["H", 0.6667, 0.6667, 0.2524], ["H", 0.6667, 0.1667, 0.2524], ["H", 0.8333, 0.5, 0.2524], ["H", 0.0, 0.8333, 0.2524], ["H", 1.0, 0.3333, 0.2524], ["O", 0.3051, 0.8233, 0.7234], ["O", 0.4968, 0.1575, 0.9165], ["O", 0.8296, 0.4701, 0.6754], ["O", 0.8341, 0.6596, 0.6297], ["O", 0.1575, 0.4349, 0.7974], ["O", 0.1815, 0.5041, 0.9218], ["O", 0.0401, 0.6316, 0.7391], ["Ta", 0.6821, 0.193, 0.9389], ["O", 0.1632, 0.2363, 0.695], ["Ta", 0.7106, 0.7623, 0.6924], ["O", 0.2429, 0.8693, 0.8547], ["O", 0.1906, 0.316, 0.9635], ["Ta", 0.6627, 0.9128, 0.8865], ["O", 0.9524, 0.3633, 0.7389], ["O", 0.1945, 0.0117, 0.917], ["O", 0.6248, 0.8478, 0.8186], ["O", 0.357, 0.9357, 0.7831], ["Ta", 0.6512, 0.701, 0.9431], ["O", 0.3304, 0.8428, 0.9165], ["Ta", 0.2662, 0.7503, 0.8759], ["O", 0.7316, 0.3673, 0.6264], ["O", 0.079, 0.7895, 0.7915], ["O", 0.3871, 0.4725, 0.8387], ["Ca", 0.2009, 0.9984, 0.8239], ["O", 0.5479, 0.4347, 0.886], ["Ta", 0.8088, 0.8842, 0.8244], ["O", 0.5068, 0.035, 0.9611], ["O", 0.6392, 0.828, 0.965], ["O", 0.8572, 0.216, 0.6269], ["O", 0.2077, 0.8331, 0.9614], ["Ta", 0.9038, 0.5916, 0.7108], ["O", 0.4903, 0.5297, 0.9634], ["O", 0.8233, 0.6968, 0.717], ["O", 0.3554, 0.691, 0.6262], ["O", 0.2936, 0.3209, 0.9174], ["O", 0.9381, 0.1123, 0.7356], ["O", 0.7064, 0.3772, 0.8476], ["O", 0.5385, 0.3079, 0.6638], ["O", 0.0136, 0.0302, 0.9612], ["O", 0.6471, 0.1458, 0.6689], ["Ta", 0.6135, 0.308, 0.8827], ["Ta", 0.7877, 0.3364, 0.7611], ["O", 0.3818, 0.0959, 0.6939], ["O", 0.7872, 0.6749, 0.9604], ["O", 0.7175, 0.8642, 0.7249], ["O", 0.7296, 0.8249, 0.9126], ["O", 0.6836, 0.0502, 0.911], ["Ca", 0.9374, 0.6039, 0.8218], ["O", 0.4822, 0.6022, 0.9154], ["O", 0.1014, 0.669, 0.9016], ["O", 0.3513, 0.1397, 0.628], ["O", 0.3701, 0.8988, 0.6677], ["O", 0.8262, 0.7318, 0.8269], ["Ta", 0.4888, 0.838, 0.6463], ["Ta", 0.4759, 0.8632, 0.7999], ["O", 0.3988, 0.1902, 0.8123], ["Ta", 0.4755, 0.5537, 0.8728], ["Ta", 0.7619, 0.9873, 0.7548], ["O", 0.4811, 0.8575, 0.8747], ["Ta", 0.8149, 0.2918, 0.6574], ["O", 0.0141, 0.9792, 0.6247], ["O", 0.5041, 0.0079, 0.6256], ["O", 0.7281, 0.1422, 0.7584], ["O", 0.6332, 0.576, 0.6795], ["O", 0.8589, 0.8564, 0.6699], ["O", 0.3523, 0.6979, 0.8191], ["Ta", 0.6647, 0.4842, 0.6494], ["O", 0.7538, 0.4277, 0.7321], ["O", 0.8128, 0.1796, 0.9614], ["O", 0.3046, 0.1296, 0.9614], ["O", 0.9457, 0.297, 0.6836], ["O", 0.5684, 0.0475, 0.8165], ["O", 0.6684, 0.3234, 0.9619], ["O", 0.1226, 0.593, 0.848], ["O", 0.2191, 0.1505, 0.8626], ["O", 0.839, 0.9433, 0.7849], ["Ta", 0.0129, 0.8394, 0.6477], ["O", 0.3067, 0.636, 0.9625], ["O", 0.6683, 0.3227, 0.7906], ["O", 0.3186, 0.5917, 0.8737], ["O", 0.1793, 0.3426, 0.6261], ["O", 0.027, 0.1234, 0.9042], ["Ta", 0.5622, 0.2125, 0.8227], ["O", 0.0106, 0.5488, 0.9614], ["Ta", 0.1969, 0.8209, 0.7612], ["Ta", 0.3449, 0.0051, 0.9353], ["O", 0.1565, 0.9303, 0.7345], ["O", 0.2542, 0.6783, 0.7688], ["O", 0.5009, 0.1493, 0.8623], ["O", 0.5599, 0.7827, 0.6773], ["O", 0.1949, 0.4219, 0.7377], ["Ta", 0.1605, 0.656, 0.9382], ["O", 0.5671, 0.8676, 0.7667], ["O", 0.8149, 0.9987, 0.8605], ["O", 0.9406, 0.4627, 0.7849], ["O", 0.0062, 0.0273, 0.8299], ["O", 0.1504, 0.9785, 0.6698], ["Ta", 0.2264, 0.5077, 0.8346], ["O", 0.1238, 0.7981, 0.6245], ["O", 0.5444, 0.4914, 0.6238], ["O", 0.6243, 0.72, 0.8648], ["O", 0.756, 0.3246, 0.9074], ["Ca", 0.1907, 0.1922, 0.6516], ["Ta", 0.2348, 0.9055, 0.7005], ["Ta", 0.4542, 0.1086, 0.6573], ["O", 0.6454, 0.8704, 0.6247], ["Ta", 0.0579, 0.1456, 0.8635], ["O", 0.0488, 0.7327, 0.6849], ["Ta", 0.1156, 0.4951, 0.7636], ["Ta", 0.1466, 0.1383, 0.9343], ["O", 0.0985, 0.3229, 0.8516], ["Ta", 0.0501, 0.2746, 0.7147], ["Ta", 0.3151, 0.473, 0.9388]]}, "structure_after_r2scan": {"lattice_angstrom": [[9.567, 5.524, 0.0], [-9.567, 5.524, 0.0], [0.0, 0.0, 47.738]], "sites_fractional": [["Ga", 0.003, 0.4994, 0.5812], ["Ga", 0.1646, 0.8298, 0.5875], ["Ga", 0.0041, 0.9997, 0.5869], ["Ga", 0.1718, 0.3341, 0.5898], ["Ga", 0.3381, 0.6649, 0.5876], ["Ga", 0.3375, 0.1623, 0.5891], ["Ga", 0.5028, 0.4983, 0.587], ["Ga", 0.668, 0.838, 0.5879], ["Ga", 0.5018, 0.9994, 0.5868], ["Ga", 0.6744, 0.3333, 0.5882], ["Ga", 0.8349, 0.668, 0.5897], ["Ga", 0.8386, 0.17, 0.5892], ["N", 0.1712, 0.6658, 0.5742], ["N", 0.3325, 0.9952, 0.5743], ["N", 0.1729, 0.1658, 0.5748], ["N", 0.3385, 0.5006, 0.5742], ["N", 0.5003, 0.8334, 0.5733], ["N", 0.5048, 0.3296, 0.5749], ["N", 0.6705, 0.6703, 0.5752], ["N", 0.8378, 0.0042, 0.5751], ["N", 0.6707, 0.1669, 0.5746], ["N", 0.8365, 0.5032, 0.5742], ["N", 0.9982, 0.8297, 0.5736], ["N", 0.0034, 0.3331, 0.5738], ["Ga", 0.1691, 0.6683, 0.5328], ["Ga", 0.3332, 0.9999, 0.5336], ["Ga", 0.1681, 0.1668, 0.5341], ["Ga", 0.3338, 0.4998, 0.5337], ["Ga", 0.5001, 0.8334, 0.5331], ["Ga", 0.5, 0.3321, 0.5338], ["Ga", 0.6675, 0.6678, 0.534], ["Ga", 0.8339, 0.0007, 0.5339], ["Ga", 0.6674, 0.1668, 0.5337], ["Ga", 0.8322, 0.501, 0.5329], ["Ga", 0.9991, 0.8326, 0.5334], ["Ga", 0.0006, 0.3314, 0.5329], ["N", 0.0, 0.5, 0.5199], ["N", 0.1667, 0.8333, 0.5199], ["N", 0.0, 0.0, 0.5199], ["N", 0.1667, 0.3333, 0.5199], ["N", 0.3333, 0.6667, 0.5199], ["N", 0.3333, 0.1667, 0.5199], ["N", 0.5, 0.5, 0.5199], ["N", 0.6667, 0.8333, 0.5199], ["N", 0.5, 0.0, 0.5199], ["N", 0.6667, 0.3333, 0.5199], ["N", 0.8333, 0.6667, 0.5199], ["N", 0.8333, 0.1667, 0.5199], ["Ga", 0.0, 0.5, 0.4789], ["Ga", 0.1667, 0.8333, 0.4789], ["Ga", 0.0, 0.0, 0.4789], ["Ga", 0.1667, 0.3333, 0.4789], ["Ga", 0.3333, 0.6667, 0.4789], ["Ga", 0.3333, 0.1667, 0.4789], ["Ga", 0.5, 0.5, 0.4789], ["Ga", 0.6667, 0.8333, 0.4789], ["Ga", 0.5, 0.0, 0.4789], ["Ga", 0.6667, 0.3333, 0.4789], ["Ga", 0.8333, 0.6667, 0.4789], ["Ga", 0.8333, 0.1667, 0.4789], ["N", 0.1667, 0.6667, 0.4655], ["N", 0.3333, 1.0, 0.4655], ["N", 0.1667, 0.1667, 0.4655], ["N", 0.3333, 0.5, 0.4655], ["N", 0.5, 0.8333, 0.4655], ["N", 0.5, 0.3333, 0.4655], ["N", 0.6667, 0.6667, 0.4655], ["N", 0.8333, 1.0, 0.4655], ["N", 0.6667, 0.1667, 0.4655], ["N", 0.8333, 0.5, 0.4655], ["N", 0.0, 0.8333, 0.4655], ["N", 1.0, 0.3333, 0.4655], ["Ga", 0.1667, 0.6667, 0.4245], ["Ga", 0.3333, 1.0, 0.4245], ["Ga", 0.1667, 0.1667, 0.4245], ["Ga", 0.3333, 0.5, 0.4245], ["Ga", 0.5, 0.8333, 0.4245], ["Ga", 0.5, 0.3333, 0.4245], ["Ga", 0.6667, 0.6667, 0.4245], ["Ga", 0.8333, 1.0, 0.4245], ["Ga", 0.6667, 0.1667, 0.4245], ["Ga", 0.8333, 0.5, 0.4245], ["Ga", 0.0, 0.8333, 0.4245], ["Ga", 1.0, 0.3333, 0.4245], ["N", 0.0, 0.5, 0.4111], ["N", 0.1667, 0.8333, 0.4111], ["N", 0.0, 0.0, 0.4111], ["N", 0.1667, 0.3333, 0.4111], ["N", 0.3333, 0.6667, 0.4111], ["N", 0.3333, 0.1667, 0.4111], ["N", 0.5, 0.5, 0.4111], ["N", 0.6667, 0.8333, 0.4111], ["N", 0.5, 0.0, 0.4111], ["N", 0.6667, 0.3333, 0.4111], ["N", 0.8333, 0.6667, 0.4111], ["N", 0.8333, 0.1667, 0.4111], ["Ga", 0.0, 0.5, 0.3701], ["Ga", 0.1667, 0.8333, 0.3701], ["Ga", 0.0, 0.0, 0.3701], ["Ga", 0.1667, 0.3333, 0.3701], ["Ga", 0.3333, 0.6667, 0.3701], ["Ga", 0.3333, 0.1667, 0.3701], ["Ga", 0.5, 0.5, 0.3701], ["Ga", 0.6667, 0.8333, 0.3701], ["Ga", 0.5, 0.0, 0.3701], ["Ga", 0.6667, 0.3333, 0.3701], ["Ga", 0.8333, 0.6667, 0.3701], ["Ga", 0.8333, 0.1667, 0.3701], ["N", 0.1667, 0.6667, 0.3567], ["N", 0.3333, 1.0, 0.3567], ["N", 0.1667, 0.1667, 0.3567], ["N", 0.3333, 0.5, 0.3567], ["N", 0.5, 0.8333, 0.3567], ["N", 0.5, 0.3333, 0.3567], ["N", 0.6667, 0.6667, 0.3567], ["N", 0.8333, 1.0, 0.3567], ["N", 0.6667, 0.1667, 0.3567], ["N", 0.8333, 0.5, 0.3567], ["N", 0.0, 0.8333, 0.3567], ["N", 1.0, 0.3333, 0.3567], ["H", 0.3333, 1.0, 0.3353], ["H", 0.1667, 0.1667, 0.3353], ["H", 0.3333, 0.5, 0.3353], ["H", 0.5, 0.8333, 0.3353], ["H", 0.6667, 0.6667, 0.3353], ["H", 0.6667, 0.1667, 0.3353], ["H", 0.8333, 0.5, 0.3353], ["H", 0.0, 0.8333, 0.3353], ["H", 1.0, 0.3333, 0.3353], ["Ga", 0.9971, 0.5039, 0.9997], ["Ga", 0.1682, 0.8337, 0.9999], ["Ga", 0.9984, 0.0022, 0.9992], ["Ga", 0.1648, 0.3302, 0.0013], ["Ga", 0.3298, 0.6655, 0.0005], ["Ga", 0.3283, 0.1637, 0.9992], ["Ga", 0.4964, 0.5014, 0.0015], ["Ga", 0.6625, 0.8353, 0.0028], ["Ga", 0.4994, 0.004, 1.0], ["Ga", 0.6639, 0.3335, 0.9998], ["Ga", 0.8277, 0.6669, 0.9984], ["Ga", 0.8304, 0.1685, 0.9993], ["N", 0.1646, 0.667, 0.0141], ["N", 0.3322, 0.0008, 0.0136], ["N", 0.1645, 0.1645, 0.0143], ["N", 0.3296, 0.4994, 0.0143], ["N", 0.4944, 0.835, 0.0136], ["N", 0.4955, 0.3326, 0.0125], ["N", 0.6643, 0.6676, 0.0144], ["N", 0.8324, 0.0027, 0.0131], ["N", 0.6652, 0.1678, 0.0141], ["N", 0.8298, 0.5024, 0.0128], ["N", 0.998, 0.8328, 0.0115], ["N", 0.9986, 0.3358, 0.0123], ["Ga", 0.1664, 0.6668, 0.0544], ["Ga", 0.3334, 0.0002, 0.0542], ["Ga", 0.1668, 0.1661, 0.0545], ["Ga", 0.3328, 0.5001, 0.0548], ["Ga", 0.4985, 0.8338, 0.0545], ["Ga", 0.4991, 0.3326, 0.0539], ["Ga", 0.6669, 0.6665, 0.0548], ["Ga", 0.8341, 0.0013, 0.0542], ["Ga", 0.6665, 0.1666, 0.0544], ["Ga", 0.8329, 0.5006, 0.0539], ["Ga", 0.9997, 0.8331, 0.0534], ["Ga", 0.9997, 0.3339, 0.0538], ["N", 0.0, 0.5, 0.0678], ["N", 0.1667, 0.8333, 0.0678], ["N", 0.0, 0.0, 0.0678], ["N", 0.1667, 0.3333, 0.0678], ["N", 0.3333, 0.6667, 0.0678], ["N", 0.3333, 0.1667, 0.0678], ["N", 0.5, 0.5, 0.0678], ["N", 0.6667, 0.8333, 0.0678], ["N", 0.5, 0.0, 0.0678], ["N", 0.6667, 0.3333, 0.0678], ["N", 0.8333, 0.6667, 0.0678], ["N", 0.8333, 0.1667, 0.0678], ["Ga", 0.0, 0.5, 0.1088], ["Ga", 0.1667, 0.8333, 0.1088], ["Ga", 0.0, 0.0, 0.1088], ["Ga", 0.1667, 0.3333, 0.1088], ["Ga", 0.3333, 0.6667, 0.1088], ["Ga", 0.3333, 0.1667, 0.1088], ["Ga", 0.5, 0.5, 0.1088], ["Ga", 0.6667, 0.8333, 0.1088], ["Ga", 0.5, 0.0, 0.1088], ["Ga", 0.6667, 0.3333, 0.1088], ["Ga", 0.8333, 0.6667, 0.1088], ["Ga", 0.8333, 0.1667, 0.1088], ["N", 0.1667, 0.6667, 0.1222], ["N", 0.3333, 1.0, 0.1222], ["N", 0.1667, 0.1667, 0.1222], ["N", 0.3333, 0.5, 0.1222], ["N", 0.5, 0.8333, 0.1222], ["N", 0.5, 0.3333, 0.1222], ["N", 0.6667, 0.6667, 0.1222], ["N", 0.8333, 1.0, 0.1222], ["N", 0.6667, 0.1667, 0.1222], ["N", 0.8333, 0.5, 0.1222], ["N", 0.0, 0.8333, 0.1222], ["N", 1.0, 0.3333, 0.1222], ["Ga", 0.1667, 0.6667, 0.1632], ["Ga", 0.3333, 1.0, 0.1632], ["Ga", 0.1667, 0.1667, 0.1632], ["Ga", 0.3333, 0.5, 0.1632], ["Ga", 0.5, 0.8333, 0.1632], ["Ga", 0.5, 0.3333, 0.1632], ["Ga", 0.6667, 0.6667, 0.1632], ["Ga", 0.8333, 1.0, 0.1632], ["Ga", 0.6667, 0.1667, 0.1632], ["Ga", 0.8333, 0.5, 0.1632], ["Ga", 0.0, 0.8333, 0.1632], ["Ga", 1.0, 0.3333, 0.1632], ["N", 0.0, 0.5, 0.1766], ["N", 0.1667, 0.8333, 0.1766], ["N", 0.0, 0.0, 0.1766], ["N", 0.1667, 0.3333, 0.1766], ["N", 0.3333, 0.6667, 0.1766], ["N", 0.3333, 0.1667, 0.1766], ["N", 0.5, 0.5, 0.1766], ["N", 0.6667, 0.8333, 0.1766], ["N", 0.5, 0.0, 0.1766], ["N", 0.6667, 0.3333, 0.1766], ["N", 0.8333, 0.6667, 0.1766], ["N", 0.8333, 0.1667, 0.1766], ["Ga", 0.0, 0.5, 0.2176], ["Ga", 0.1667, 0.8333, 0.2176], ["Ga", 0.0, 0.0, 0.2176], ["Ga", 0.1667, 0.3333, 0.2176], ["Ga", 0.3333, 0.6667, 0.2176], ["Ga", 0.3333, 0.1667, 0.2176], ["Ga", 0.5, 0.5, 0.2176], ["Ga", 0.6667, 0.8333, 0.2176], ["Ga", 0.5, 0.0, 0.2176], ["Ga", 0.6667, 0.3333, 0.2176], ["Ga", 0.8333, 0.6667, 0.2176], ["Ga", 0.8333, 0.1667, 0.2176], ["N", 0.1667, 0.6667, 0.231], ["N", 0.3333, 1.0, 0.231], ["N", 0.1667, 0.1667, 0.231], ["N", 0.3333, 0.5, 0.231], ["N", 0.5, 0.8333, 0.231], ["N", 0.5, 0.3333, 0.231], ["N", 0.6667, 0.6667, 0.231], ["N", 0.8333, 1.0, 0.231], ["N", 0.6667, 0.1667, 0.231], ["N", 0.8333, 0.5, 0.231], ["N", 0.0, 0.8333, 0.231], ["N", 1.0, 0.3333, 0.231], ["H", 0.3333, 1.0, 0.2524], ["H", 0.1667, 0.1667, 0.2524], ["H", 0.3333, 0.5, 0.2524], ["H", 0.5, 0.8333, 0.2524], ["H", 0.6667, 0.6667, 0.2524], ["H", 0.6667, 0.1667, 0.2524], ["H", 0.8333, 0.5, 0.2524], ["H", 0.0, 0.8333, 0.2524], ["H", 1.0, 0.3333, 0.2524], ["O", 0.2971, 0.8139, 0.7232], ["O", 0.4925, 0.1535, 0.9162], ["O", 0.8246, 0.4655, 0.6751], ["O", 0.8277, 0.6547, 0.6297], ["O", 0.1572, 0.4273, 0.797], ["O", 0.1786, 0.5011, 0.9217], ["O", 0.0364, 0.6197, 0.7387], ["Ta", 0.6789, 0.1918, 0.9391], ["O", 0.151, 0.2232, 0.6955], ["Ta", 0.7064, 0.7556, 0.6934], ["O", 0.2334, 0.8549, 0.8548], ["O", 0.189, 0.3145, 0.9632], ["Ta", 0.6539, 0.9074, 0.8875], ["O", 0.9456, 0.3516, 0.7402], ["O", 0.1907, 0.0066, 0.9169], ["O", 0.6002, 0.824, 0.8167], ["O", 0.3386, 0.9269, 0.7831], ["Ta", 0.6503, 0.6958, 0.9428], ["O", 0.3239, 0.8364, 0.9165], ["Ta", 0.255, 0.7342, 0.8756], ["O", 0.7265, 0.3635, 0.6265], ["O", 0.061, 0.7705, 0.7906], ["O", 0.3857, 0.4669, 0.8381], ["Ca", 0.1893, 0.9831, 0.8238], ["O", 0.5446, 0.4293, 0.8846], ["Ta", 0.7776, 0.853, 0.8264], ["O", 0.5044, 0.0326, 0.961], ["O", 0.6371, 0.8227, 0.9645], ["O", 0.8547, 0.2143, 0.6268], ["O", 0.2058, 0.8304, 0.9616], ["Ta", 0.8976, 0.581, 0.7106], ["O", 0.4883, 0.5261, 0.9628], ["O", 0.8206, 0.6879, 0.7172], ["O", 0.3528, 0.6846, 0.6262], ["O", 0.2876, 0.315, 0.9168], ["O", 0.9284, 0.1014, 0.7364], ["O", 0.7029, 0.3651, 0.8476], ["O", 0.533, 0.3024, 0.6637], ["O", 0.0103, 0.0268, 0.9611], ["O", 0.6437, 0.1411, 0.6689], ["Ta", 0.608, 0.2992, 0.8824], ["Ta", 0.7814, 0.3273, 0.7618], ["O", 0.378, 0.0879, 0.6939], ["O", 0.7865, 0.6719, 0.9604], ["O", 0.7133, 0.8512, 0.7264], ["O", 0.7266, 0.819, 0.9121], ["O", 0.6729, 0.0437, 0.9118], ["Ca", 0.9093, 0.5791, 0.8209], ["O", 0.481, 0.5973, 0.9145], ["O", 0.0945, 0.6629, 0.9021], ["O", 0.3487, 0.1348, 0.6277], ["O", 0.3662, 0.892, 0.6674], ["O", 0.7941, 0.7003, 0.8233], ["Ta", 0.4862, 0.8317, 0.6464], ["Ta", 0.4533, 0.8433, 0.798], ["O", 0.3907, 0.1769, 0.8123], ["Ta", 0.4773, 0.5518, 0.8716], ["Ta", 0.7521, 0.9763, 0.7565], ["O", 0.471, 0.8402, 0.8754], ["Ta", 0.8115, 0.2877, 0.6574], ["O", 0.0087, 0.9751, 0.6249], ["O", 0.5017, 0.0028, 0.6256], ["O", 0.7219, 0.1339, 0.7601], ["O", 0.6281, 0.5693, 0.6799], ["O", 0.8559, 0.8511, 0.671], ["O", 0.3342, 0.6854, 0.8202], ["Ta", 0.6583, 0.4798, 0.6494], ["O", 0.7511, 0.4202, 0.7322], ["O", 0.811, 0.1795, 0.9614], ["O", 0.3014, 0.1263, 0.9611], ["O", 0.9378, 0.2898, 0.6845], ["O", 0.5512, 0.0286, 0.815], ["O", 0.6634, 0.322, 0.9619], ["O", 0.1124, 0.5736, 0.8497], ["O", 0.2072, 0.1365, 0.8612], ["O", 0.8234, 0.9357, 0.7876], ["Ta", 0.0081, 0.8359, 0.648], ["O", 0.3054, 0.6336, 0.9622], ["O", 0.666, 0.3189, 0.7918], ["O", 0.3126, 0.5762, 0.8737], ["O", 0.1748, 0.336, 0.6261], ["O", 0.0197, 0.1114, 0.9038], ["Ta", 0.5528, 0.1964, 0.8224], ["O", 0.0071, 0.5454, 0.9618], ["Ta", 0.1821, 0.8098, 0.7609], ["Ta", 0.341, 0.9996, 0.9351], ["O", 0.1482, 0.9219, 0.7338], ["O", 0.2524, 0.6752, 0.7695], ["O", 0.4957, 0.139, 0.8619], ["O", 0.5586, 0.7796, 0.6775], ["O", 0.1882, 0.415, 0.7373], ["Ta", 0.157, 0.6521, 0.9385], ["O", 0.5541, 0.8583, 0.7655], ["O", 0.7951, 0.9946, 0.8601], ["O", 0.9375, 0.4534, 0.7852], ["O", 0.981, 0.9862, 0.8334], ["O", 0.1498, 0.9749, 0.669], ["Ta", 0.2174, 0.492, 0.835], ["O", 0.1165, 0.7926, 0.6243], ["O", 0.5375, 0.4876, 0.6241], ["O", 0.6307, 0.7189, 0.8627], ["O", 0.7519, 0.3193, 0.9072], ["Ca", 0.1909, 0.1909, 0.6524], ["Ta", 0.2295, 0.897, 0.7003], ["Ta", 0.4509, 0.1031, 0.6573], ["O", 0.6426, 0.8651, 0.6246], ["Ta", 0.0441, 0.1268, 0.863], ["O", 0.0443, 0.7277, 0.6849], ["Ta", 0.1126, 0.4887, 0.7638], ["Ta", 0.1425, 0.1331, 0.934], ["O", 0.0861, 0.3031, 0.8495], ["Ta", 0.04, 0.2632, 0.7156], ["Ta", 0.3131, 0.4692, 0.938]]}, "definitions": "The barrier for holes is the channel's valence edge less the insulator's, and that for electrons is the insulator's conduction edge less the channel's. By our own rule, the glass's valence edge passes over one filled level for every 20 anions, which in oxides usually puts it 0.2 to 0.7 eV under the highest, and with nitrogen can put it further. Its conduction edge passes over up to as many empty levels that are spread over fewer than ten atoms.", "run_times": ["r²SCAN and HSE06 on the channel's crystal (4 atoms): 11 s on 16 vCPUs (Intel Xeon).", "melt, quench and vibrations of the glass with PET-MAD, 6 runs (97 atoms): 1,862 to 2,019 s each on 4 vCPUs (AMD EPYC).", "r²SCAN relaxation of the glass in the DFT code, 6 runs (97 atoms): 222 to 972 s each on 16 vCPUs (Intel Xeon).", "levels of the glass in the DFT code, once with HSE06 and twice with dielectric-dependent PBE0, 6 runs (97 atoms): 283 to 725 s each on 16 vCPUs (Intel Xeon).", "melt and quench of the insulator on the channel with PET-MAD, 10 runs (281 atoms): 801 to 2,322 s each on 16 vCPUs (AMD EPYC, Intel Xeon).", "r²SCAN relaxation of the stack in the DFT code, 10 runs (371 atoms): 545 to 1,282 s each on 16 vCPUs (Intel Xeon)."]}